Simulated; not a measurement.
{"formula": "Mg5VO6", "space_group": "C2/m", "property": "quasiparticle band gap", "method": {"name": "G₀W₀ from r²SCAN, without phonons or spin–orbit coupling, but for the values that name the coupling", "program": "VASP 6.6.1", "known_error": "In our tests on 16 magnetic insulators of 3d metals, G₀W₀ from r²SCAN missed the measured gap, mostly an optical one, by 0.35 eV on average and by 1.1 at worst, and was usually too narrow."}, "notes": ["The d orbitals of V are filled as in the ground state, but neither r²SCAN nor G₀W₀ has a U.", "Whether the gap is direct is judged in the zone of the magnetic cell, which is twice as large as the crystal's primitive cell and folds its bands.", "Excitations within a partly filled d shell can absorb light far below this gap.", "VASP gives the quasiparticle levels, in the ground state's magnetic order, and our own scripts extrapolate them in k-points and basis and interpolate them between k-points.", "The remaining notes are on the crystal's structure and ground state.", "r²SCAN+U can choose the wrong magnetic order, or give one to a crystal that really has none."], "caution": "Some of these results are doubtful; see the notes after them.", "values": {"band_gap_eV": 3.86, "gap_type": "indirect, but nearly direct", "least_direct_gap_eV": 3.93, "numerical_error_eV": 0.18, "band_gap_with_spin_orbit_eV": 3.86, "band_gap_in_r²SCAN_eV": 2.05, "quasiparticle_weight_at_valence_top": 0.77, "quasiparticle_weight_at_conduction_bottom": 0.85}, "structure": {"cell": {"a": 5.18, "b": 8.975, "c": 5.178, "beta": 109.46}, "sites": [["Mg", "2a", 0, 0, 0], ["Mg", "4g", 0, 0.3336, 0], ["Mg", "4h", 0, 0.1669, 0.5], ["V", "2d", 0, 0.5, 0.5], ["O", "4i", 0.2454, 0, 0.755], ["O", "8j", 0.2457, 0.1698, 0.2471]], "relaxed_in": "r²SCAN+U (U = 1 eV on V)", "starting_structure": "a calculated one from the Alexandria database"}, "ground_state": {"method": "r²SCAN+U", "program": "our DFT code", "energy_above_hull_meV_per_atom": 10, "band_gap_eV": 2.56, "magnetic_order": "antiferromagnetic"}, "notes_on_the_results": {"notes": ["By their charge within the atoms' spheres, the states at the top are 74% V d and 11% O p, and those at the bottom 25% O s. At the bottom, most of the charge lies between the spheres. At the k-points that were calculated, the lowest empty level with 35% or more of its charge in d orbitals lies 1.46 eV above the bottom. It has 37% in them, with most on V. In r²SCAN that margin is 1.15 eV. The bands are mixed, so counting d levels from another share moves G₀W₀'s margin, to 1.68 eV from 50%. In these runs r²SCAN's own gap is 2.05 eV. The electrons' permittivity ε∞, in the RPA on r²SCAN's orbitals, is 3.1 on the finest mesh. The quasiparticles' weights Z are 0.77 at the top and 0.85 at the bottom.", "Convergence: meshes of 8 and 12 k-points, with the screening and the empty bands cut off at 100 eV, put the two edge states 3.44 eV apart. Extrapolating the mesh changes that by +0.03 eV, and extrapolating the basis by +0.38 eV. These steps are numerical, and only their sum is G₀W₀'s gap. The basis's effect was found on a coarse mesh, in the chemical cell with parallel spins, with cutoffs of up to 400 eV, and carried to these states by a fit on their orbitals. The gap's numerical error is about ±0.18 eV, mostly from the basis.", "With spin–orbit coupling and the spins along c, the gap is 3.86 eV and the lowest empty d level lies 1.45 eV above the bottom. The shifts are those of like states in PBEsol+U, at the edges' k-points and others near them in energy. They are found in a fixed potential, so any reordering of the d orbitals is left out. Self-consistent r²SCAN+U was tried first, but didn't finish, or didn't reach this state or find its like levels.", "The remaining notes are on the crystal's structure and ground state.", "The lowest calculated mixture of competing phases rests on the fitted energy of V, with which that metal's compounds are usually off by 0.1 eV for each of its atoms, and seldom by over 0.3. Alloys and other metal-rich compounds of V are left out in r²SCAN+U, and one of them might lower the mixture."]}, "run_times": {"this_property": ["Our DFT code, r²SCAN+U single point with band energies (24 atoms, 216 k-points, bands at 3 k-points, spin-polarised): 34 s on 4 vCPUs (AMD EPYC 9R45)."]}}